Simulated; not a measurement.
{"material": "amorphous Al₂Hf₂O₇ on InGaAs₂", "family": "amorphous insulators on silicon, germanium and other cubic channels", "design": {"channel": "InGaAs2", "host": "Al", "guest": "Hf", "share": 0.5, "nitrogen": 0}, "what": "one cell of amorphous Al₂Hf₂O₇", "formula": "Al20Hf20O70", "method": "Quenched from the melt with the learned potential PET-MAD, which also gave the vibrations, and relaxed with its cell in r²SCAN (our DFT code). The gap with vibrations is from one snapshot, so its difference from the gap at rest is noisy. A gap is at Γ. It passes over one filled level for every 20 anions, and up to as many empty ones that are spread over fewer than ten atoms. The optical permittivity is from r²SCAN in VASP.", "check_against_measurements": {"summary": "This method failed its check, against internal photoemission from one group on 12 channels and photoemission from seven groups on silicon. Between channels, a change in the insulator's conduction edge over the channel's valence edge was 0.68 eV off (root mean square), where 0.5 was allowed and predicting no change gives 0.70. A change of insulator was 0.69 eV off for electrons, against 0.64, and 0.87 for holes, against 0.92. Without silica, both were about twice as far off as predicting no change. Against internal photoemission, the conduction edges of insulators other than silica lay 0.5 eV too low on silicon, on average, and 0.5 eV too high on germanium. Barriers for holes were 0.7 eV too high on average, and Al₂O₃'s and HfO₂'s on silicon 0.9 to 2.3 eV too high. Nine of the alloy channels weren't compared, SiGe among them. The channel's gap, which the barrier for electrons subtracts, is unchecked, as are the density, the permittivity and the bonds.", "properties": {}}, "caveats": ["By our own rule, a cell is partly crystallised if its cations' strongest Bragg peak is over half a perfect crystal's. Glassy ones have 0.15 to 0.4 of it, and some lie between.", "The hybrid's gaps of these glasses can miss those of real films by about 2 eV either way. Silica's is 9.9 eV against a measured 8.9 (Afanas'ev and Stesmans, 2000)."], "quench_ps": 14.1, "partly_crystallised": false, "density_g_cm3": 6.35, "optical_permittivity_zz": 3.397, "gap_ev": {"r2scan": 4.904, "hse06": 5.975, "dielectric_dependent_pbe0": 7.151, "dielectric_dependent_pbe0_with_vibrations": 6.899}, "cations": {"Al": {"anions_around": 4.55, "median_bond_angstrom": 1.807}, "Hf": {"anions_around": 6.3, "median_bond_angstrom": 2.112}}, "largest_force_left_ev_angstrom": 0.035, "structure_from_learned_potential": {"lattice_angstrom": [[11.104, 0.0, 0.0], [0.0, 11.104, 0.0], [0.0, 0.0, 11.104]], "sites_fractional": [["Al", 0.8036, 0.0852, 0.2754], ["O", 0.5436, 0.5165, 0.6985], ["O", 0.5083, 0.0862, 0.8491], ["Al", 0.7597, 0.2587, 0.68], ["O", 0.274, 0.4032, 0.3376], ["O", 0.5538, 0.6606, 0.4867], ["O", 0.6105, 0.8568, 0.0518], ["Hf", 0.3817, 0.7162, 0.4901], ["O", 0.6642, 0.7559, 0.2496], ["O", 0.1622, 0.3473, 0.5446], ["O", 0.4735, 0.36, 0.8904], ["O", 0.0439, 0.3158, 0.2139], ["O", 0.7717, 0.0911, 0.4333], ["O", 0.5077, 0.265, 0.3025], ["Hf", 0.2378, 0.9354, 0.6147], ["Al", 0.8737, 0.0213, 0.9708], ["Hf", 0.1618, 0.4994, 0.4354], ["O", 0.6373, 0.7748, 0.7853], ["Al", 0.3905, 0.3559, 0.2422], ["Hf", 0.34, 0.2788, 0.0049], ["O", 0.3737, 0.0288, 0.6833], ["Al", 0.6924, 0.7278, 0.0981], ["Al", 0.5153, 0.113, 0.6817], ["O", 0.7939, 0.2704, 0.8325], ["Hf", 0.2039, 0.6062, 0.7093], ["O", 0.1123, 0.8339, 0.2219], ["O", 0.7337, 0.5424, 0.3882], ["O", 0.0525, 0.5621, 0.6254], ["O", 0.5281, 0.3781, 0.4982], ["Hf", 0.987, 0.7351, 0.9563], ["Hf", 0.5587, 0.9089, 0.2338], ["O", 0.1871, 0.6959, 0.8683], ["O", 0.2983, 0.4749, 0.7631], ["O", 0.7963, 0.4024, 0.6124], ["Al", 0.9467, 0.2653, 0.8597], ["Al", 0.785, 0.5205, 0.0054], ["O", 0.5235, 0.2094, 0.0653], ["Hf", 0.9837, 0.3116, 0.5615], ["O", 0.6022, 0.8929, 0.4121], ["O", 0.609, 0.2435, 0.7161], ["O", 0.9381, 0.7167, 0.7784], ["Hf", 0.6279, 0.2341, 0.911], ["Al", 0.9082, 0.2609, 0.1446], ["O", 0.9807, 0.906, 0.0321], ["O", 0.5422, 0.1152, 0.5201], ["Al", 0.4673, 0.237, 0.4578], ["Al", 0.1765, 0.6882, 0.2029], ["Hf", 0.3466, 0.7222, 0.949], ["Hf", 0.8105, 0.8267, 0.7044], ["O", 0.9587, 0.312, 0.0055], ["Al", 0.0163, 0.9627, 0.1842], ["O", 0.2666, 0.7164, 0.3481], ["O", 0.2804, 0.1416, 0.9189], ["Hf", 0.8965, 0.5441, 0.3094], ["Hf", 0.7253, 0.7397, 0.4245], ["Al", 0.2516, 0.2241, 0.5935], ["O", 0.7709, 0.2456, 0.2263], ["Hf", 0.2393, 0.9135, 0.325], ["O", 0.8869, 0.7124, 0.3493], ["O", 0.389, 0.2636, 0.6595], ["O", 0.0845, 0.6435, 0.0735], ["O", 0.4135, 0.883, 0.9022], ["O", 0.7414, 0.5506, 0.8444], ["O", 0.4844, 0.6071, 0.9131], ["O", 0.4316, 0.4366, 0.118], ["O", 0.8328, 0.6964, 0.036], ["O", 0.1407, 0.1249, 0.6512], ["O", 0.31, 0.7061, 0.1139], ["O", 0.9676, 0.946, 0.6697], ["O", 0.6468, 0.9922, 0.6805], ["O", 0.9766, 0.1083, 0.8728], ["O", 0.6532, 0.0569, 0.2215], ["Hf", 0.6162, 0.9367, 0.8821], ["O", 0.0935, 0.5618, 0.2737], ["O", 0.6787, 0.3846, 0.0047], ["Hf", 0.8959, 0.5381, 0.7354], ["Hf", 0.9415, 0.0235, 0.4962], ["O", 0.9931, 0.3608, 0.7419], ["O", 0.6444, 0.584, 0.0732], ["O", 0.9081, 0.0956, 0.1261], ["O", 0.3526, 0.8951, 0.4749], ["O", 0.023, 0.1816, 0.4309], ["O", 0.7975, 0.8829, 0.5279], ["O", 0.1429, 0.0559, 0.241], ["O", 0.8089, 0.9067, 0.8694], ["O", 0.2049, 0.3974, 1.0], ["O", 0.9163, 0.9734, 0.3117], ["O", 0.7753, 0.6533, 0.6145], ["Al", 0.4338, 0.3994, 0.7367], ["Al", 0.6122, 0.2116, 0.195], ["O", 0.1213, 0.9475, 0.4719], ["O", 0.2976, 0.2402, 0.1788], ["O", 0.2917, 0.762, 0.6499], ["O", 0.8775, 0.1718, 0.6178], ["Al", 0.5398, 0.4787, 0.0133], ["O", 0.1888, 0.9475, 0.7975], ["Al", 0.6612, 0.0037, 0.5138], ["Al", 0.3403, 0.0171, 0.8457], ["Hf", 0.1677, 0.219, 0.3087], ["Al", 0.6046, 0.6212, 0.8032], ["O", 0.3888, 0.9414, 0.232], ["O", 0.307, 0.184, 0.4452], ["O", 0.9774, 0.4404, 0.4341], ["O", 0.7184, 0.0804, 0.9633], ["Al", 0.0621, 0.037, 0.763], ["O", 0.8729, 0.4779, 0.1428], ["O", 0.9545, 0.5304, 0.9195], ["Hf", 0.6417, 0.4987, 0.5398], ["Hf", 0.0587, 0.4598, 0.0682], ["O", 0.2904, 0.5682, 0.5392]]}, "structure_after_r2scan": {"lattice_angstrom": [[10.794, 0.019, 0.019], [0.019, 11.18, 0.04], [0.019, 0.04, 11.332]], "sites_fractional": [["Al", 0.8024, 0.0849, 0.2789], ["O", 0.5475, 0.511, 0.6999], ["O", 0.5049, 0.0867, 0.849], ["Al", 0.7588, 0.2589, 0.683], ["O", 0.274, 0.3996, 0.3406], ["O", 0.5581, 0.6627, 0.4916], ["O", 0.6088, 0.8559, 0.0497], ["Hf", 0.3855, 0.7277, 0.4889], ["O", 0.6655, 0.7552, 0.2456], ["O", 0.164, 0.346, 0.5485], ["O", 0.4696, 0.3573, 0.8926], ["O", 0.0443, 0.3181, 0.2108], ["O", 0.7662, 0.0865, 0.4327], ["O", 0.5099, 0.2662, 0.3002], ["Hf", 0.2318, 0.9371, 0.615], ["Al", 0.8761, 0.0174, 0.9696], ["Hf", 0.1636, 0.4967, 0.4423], ["O", 0.6372, 0.7717, 0.787], ["Al", 0.3887, 0.3568, 0.2405], ["Hf", 0.3385, 0.2692, 0.0083], ["O", 0.3676, 0.0322, 0.6846], ["Al", 0.6897, 0.7255, 0.0959], ["Al", 0.5109, 0.1162, 0.6827], ["O", 0.7943, 0.2716, 0.8319], ["Hf", 0.2038, 0.6131, 0.7069], ["O", 0.1167, 0.8381, 0.222], ["O", 0.7373, 0.5453, 0.3924], ["O", 0.0523, 0.5601, 0.6241], ["O", 0.5301, 0.3758, 0.4979], ["Hf", 0.9938, 0.7326, 0.9564], ["Hf", 0.5577, 0.9096, 0.2279], ["O", 0.1875, 0.6947, 0.87], ["O", 0.3, 0.4826, 0.756], ["O", 0.7973, 0.3998, 0.6133], ["Al", 0.9505, 0.2659, 0.8611], ["Al", 0.7842, 0.521, 0.0083], ["O", 0.5228, 0.2066, 0.0649], ["Hf", 0.9816, 0.3099, 0.5622], ["O", 0.5966, 0.8927, 0.4056], ["O", 0.6058, 0.2436, 0.7201], ["O", 0.9441, 0.7143, 0.7805], ["Hf", 0.6279, 0.2329, 0.911], ["Al", 0.9121, 0.2542, 0.141], ["O", 0.9818, 0.902, 0.0334], ["O", 0.5403, 0.1174, 0.5234], ["Al", 0.4711, 0.2372, 0.4519], ["Al", 0.1831, 0.6936, 0.2059], ["Hf", 0.3503, 0.7223, 0.9486], ["Hf", 0.8112, 0.8208, 0.7042], ["O", 0.9546, 0.3124, 0.0046], ["Al", 0.0166, 0.9633, 0.1828], ["O", 0.2863, 0.7321, 0.3405], ["O", 0.2733, 0.1346, 0.9254], ["Hf", 0.9028, 0.5455, 0.3084], ["Hf", 0.7249, 0.7409, 0.4165], ["Al", 0.2525, 0.2212, 0.5946], ["O", 0.774, 0.2428, 0.226], ["Hf", 0.241, 0.9205, 0.3273], ["O", 0.8914, 0.7128, 0.3492], ["O", 0.3851, 0.2624, 0.6689], ["O", 0.0875, 0.6415, 0.0811], ["O", 0.4131, 0.8826, 0.8973], ["O", 0.7431, 0.5468, 0.8498], ["O", 0.4844, 0.6025, 0.9102], ["O", 0.4286, 0.4341, 0.1171], ["O", 0.8317, 0.6942, 0.0295], ["O", 0.1331, 0.1259, 0.6485], ["O", 0.3167, 0.7101, 0.1108], ["O", 0.9672, 0.9441, 0.6656], ["O", 0.6392, 0.9888, 0.6794], ["O", 0.9758, 0.1088, 0.8726], ["O", 0.6527, 0.0567, 0.2187], ["Hf", 0.6149, 0.9362, 0.8788], ["O", 0.1014, 0.5754, 0.2903], ["O", 0.6793, 0.3823, 0.0064], ["Hf", 0.8975, 0.5364, 0.7377], ["Hf", 0.9385, 0.0228, 0.4955], ["O", 0.9956, 0.3571, 0.7418], ["O", 0.64, 0.5823, 0.0754], ["O", 0.9123, 0.0925, 0.1225], ["O", 0.3522, 0.905, 0.4787], ["O", 0.0181, 0.1829, 0.4307], ["O", 0.7915, 0.8771, 0.5294], ["O", 0.1408, 0.0598, 0.2443], ["O", 0.8125, 0.9063, 0.8643], ["O", 0.2065, 0.3926, 0.9932], ["O", 0.915, 0.9731, 0.3106], ["O", 0.7769, 0.6453, 0.6273], ["Al", 0.4337, 0.3963, 0.7405], ["Al", 0.6124, 0.2111, 0.192], ["O", 0.1172, 0.9493, 0.4707], ["O", 0.2955, 0.2406, 0.1807], ["O", 0.2912, 0.7675, 0.6485], ["O", 0.8729, 0.1691, 0.6175], ["Al", 0.5372, 0.4763, 0.0126], ["O", 0.183, 0.948, 0.7963], ["Al", 0.6537, 0.9987, 0.5145], ["Al", 0.3345, 0.0166, 0.8447], ["Hf", 0.1649, 0.2212, 0.3111], ["Al", 0.6068, 0.6176, 0.8012], ["O", 0.3886, 0.9574, 0.2308], ["O", 0.3073, 0.1848, 0.4475], ["O", 0.9772, 0.4364, 0.433], ["O", 0.7185, 0.0773, 0.9615], ["Al", 0.0548, 0.0383, 0.7599], ["O", 0.8753, 0.4857, 0.1433], ["O", 0.9632, 0.5306, 0.9192], ["Hf", 0.6433, 0.4984, 0.5409], ["Hf", 0.0601, 0.4597, 0.062], ["O", 0.2891, 0.581, 0.5349]]}, "run_times": ["r²SCAN and HSE06 on the channel's crystal in our DFT code (8 atoms): 279 s on 16 vCPUs (AMD EPYC).", "melt, quench and vibrations of the glass with PET-MAD, 6 runs (110 atoms): 1,183 to 3,055 s each on 4 vCPUs (AMD EPYC, Intel Xeon).", "r²SCAN relaxation of the glass in our DFT code, 6 runs (110 atoms): 103 to 421 s each on 16 vCPUs (AMD EPYC, Intel Xeon).", "levels of the glass in our DFT code, once with HSE06 and twice with dielectric-dependent PBE0, 6 runs (110 atoms): 289 to 497 s each on 16 vCPUs (AMD EPYC).", "melt and quench of the insulator on the channel with PET-MAD, 10 runs (254 atoms): 557 to 2,826 s each on 16 vCPUs (AMD EPYC, Intel Xeon).", "r²SCAN relaxation of the stack in our DFT code, 10 runs (254 atoms): 331 to 510 s each on 16 vCPUs (AMD EPYC, Intel Xeon)."]}